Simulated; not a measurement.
{"title": "Diffusion of Be through ZrN, by Zr vacancies", "series": ["Be in conducting nitrides, on a metal's site", "Guests in ZrN, on the Zr site"], "method": "Plane-wave PAW DFT in our DFT code, in a neutral periodic cell of the ideal crystal, of fixed size, at 0 K, with no zero-point energy or spin–orbit coupling. The learned potential PET-OMat-S 1.0 proposed starting structures, and gives none of the values. r²SCAN relaxed them with quicker settings: a 2×2×2 k-mesh, a smearing of 0.2 eV, coarser grids, larger cores for a host's late metals, and plane waves that fade out around 390 eV. r²SCAN's energies are single points at those structures, on a 6×6×6 mesh (interpolated from a coarser one) with that cutoff at 510 eV and a search for lower electronic and magnetic states, and are extrapolated from a smearing of 0.1 eV to none. PBEsol, RPBE and optB86b-vdW gave single points on the coarse mesh, with spin only where r²SCAN has moments and with those structures stretched to each one's own lattice, and take r²SCAN's correction for the mesh.", "search": "The potential found 8 forms and tried 80 paths between them. r²SCAN then made 9 relaxations, screened the saddles that could matter by single points, and made 5 climbing-image elastic bands, from bent starts. No saddle's vibrations were calculated. The search allows one vacancy, within 5.9 Å of the guest, and at most one host atom on a wrong site, so it leaves out clusters of vacancies. This is diffusion through the perfect lattice, while in a real film grain boundaries are often much faster.", "definitions": "The migration barrier is the highest saddle of the lowest path found on which the guest can travel without end, over the defect's lowest form. The pair has to travel as a whole, so the vacancy must also get round the guest, or leave it and come back. A binding energy is positive where the two attract. The activation energies are the highest saddle over the lone guest on its site, with and without the cost of making the vacancy, and hold at low temperature while few guests are paired. But where a vacancy costs less than the binding energy, most guests on these sites are paired in equilibrium, so the one with equilibrium vacancies counts from the pair, and equals the migration barrier. Clusters aren't allowed for. A guest that prefers another sort of site has to pay that difference too. A removed host atom goes to a reservoir at either of two limits. Each is where the host meets that pure element (hexagonal close-packed Zr; N₂ gas) or, if that comes first, where the other element's vacancies cost nothing. Each method has its own limits, which are named as in r²SCAN. These are outer bounds, which ignore antisites, the host's other compounds and any that the guest would form. A relaxation volume is by how much the defect would swell a free crystal, and directions are on the conventional cell's three axes.", "known_errors": "Against measurements, the main method's activation energies with equilibrium vacancies, taken at a pure element's chemical potential or midway between the two and not at these records' narrower limits, were 51% off on average (2.25 eV, and at worst 101% too high, for Mo in MoSi₂) for 10 cases in TiC, ZrC, NbC, NiAl, MoSi₂, TiSi₂, CoSi₂ and TiN, and 9 were too high. That misses our mark for the values. The other functionals erred alike. The cell's size and the search's limits explain a part. The rest, which wasn't tested, is probably that real samples are off stoichiometry, and diffuse by clusters of defects or along boundaries. So diffusion in a real film may be many decades faster. The barrier wasn't checked apart from the other terms. In tests, a final mesh 1.6 times as dense moved 9 barriers by 0.01 eV on average (0.4% of their size, and 0.03 eV at most), and 21 vacancies' formation energies by 0.03 eV on average (1.4% of their size, and 0.13 eV at most). Cells of twice the size moved 14 barriers by 0.09 eV on average (3.0% of their size, and 0.39 eV at most), and 12 vacancies' formation energies by 0.07 eV on average (2.3% of their size, and 0.29 eV at most). VASP in our DFT code's place moved 7 barriers by 0.01 eV on average (0.3% of their size, and 0.02 eV at most), and 4 vacancies' formation energies by 0.01 eV on average (0.3% of their size, and 0.02 eV at most). The search can miss a lower path or form. Of 53 routes that a test searched again, twice as hard and with other potentials, 4 ended with a saddle or a resting form over 0.1 eV lower, and 2 with one that much higher, by up to 23% of the barrier. Binding energies are less sure in proportion. The denser mesh moved 7 of them by 0.03 eV on average (9% of their size, and 0.06 eV at most), and the larger cells moved 10 by 0.04 eV (10%, and 0.14 eV at most).", "host": {"name": "ZrN", "structure": "rock salt", "space_group": "Fm-3m (225)", "r²SCAN lattice constants, Å": [4.586, 4.586, 4.586], "r²SCAN bulk modulus, GPa": 262, "supercell": "128 sites, at least 12.97 Å from their images", "formation energy, eV per atom": {"r²SCAN": -1.94, "PBEsol": -1.94, "RPBE": -1.54, "optB86b-vdW": -1.95}, "r²SCAN mean Bader charges, e": {"Zr": 1.98, "N": -1.98}, "r²SCAN chemical potentials, in eV from the pure elements'": {"Zr-rich (where N vacancies cost nothing)": {"Zr": -0.4, "N": -3.48}, "N-rich (where Zr vacancies cost nothing)": {"Zr": -2.62, "N": -1.26}}}, "values": {"migration barrier, eV": {"r²SCAN": 3.22, "PBEsol": 3.31, "RPBE": 2.97, "optB86b-vdW": 3.28}, "vacancy's formation energy, eV": {"against pure Zr": {"r²SCAN": 2.62, "PBEsol": 3.44, "RPBE": 2.42, "optB86b-vdW": 3.21}, "Zr-rich (where N vacancies cost nothing)": {"r²SCAN": 2.22, "PBEsol": 2.97, "RPBE": 1.97, "optB86b-vdW": 2.82}, "N-rich (where Zr vacancies cost nothing)": {"r²SCAN": 0.0, "PBEsol": 0.0, "RPBE": 0.0, "optB86b-vdW": 0.0}}, "activation energy with equilibrium vacancies, eV": {"Zr-rich (where N vacancies cost nothing)": {"r²SCAN": 5.09, "PBEsol": 6.0, "RPBE": 4.58, "optB86b-vdW": 5.77}, "N-rich (where Zr vacancies cost nothing)": {"r²SCAN": 3.22, "PBEsol": 3.31, "RPBE": 2.97, "optB86b-vdW": 3.28}}, "binding energy of the lowest pair, eV": {"r²SCAN": 0.35, "PBEsol": 0.28, "RPBE": 0.36, "optB86b-vdW": 0.32}, "activation energy at a fixed concentration of vacancies, eV": {"r²SCAN": 2.87, "PBEsol": 3.03, "RPBE": 2.61, "optB86b-vdW": 2.96}, "the path's highest hop that moves the guest": {"in which": "the guest moves 1.77 Å", "its top over the lowest pair, eV": {"r²SCAN": 0.79, "PBEsol": 0.65, "RPBE": 0.75, "optB86b-vdW": 0.7}}, "directions": "That barrier is for travel in all three dimensions.", "agreement": "r²SCAN, PBEsol, RPBE and optB86b-vdW put the migration barrier from 2.97 to 3.31 eV, a spread of 11% of r²SCAN's value."}, "rates": {"about": "Each is log₁₀ of a rate in s⁻¹, as ν exp(−E/kT) with that functional's energy. ν is 4 THz, the frequency in a sine-shaped well of the limiting hop's r²SCAN height, length and mass. That leaves out the entropy and the number of equivalent hops, which can add two or more decades, and an error of 0.1 eV is 0.75 decades at 400 °C.", "one pair's passages over the highest saddle": {"100 °C": {"r²SCAN": -30.9, "PBEsol": -32.0, "RPBE": -27.5, "optB86b-vdW": -31.7}, "400 °C": {"r²SCAN": -11.5, "PBEsol": -12.1, "RPBE": -9.6, "optB86b-vdW": -12.0}, "800 °C": {"r²SCAN": -2.5, "PBEsol": -2.9, "RPBE": -1.3, "optB86b-vdW": -2.8}}}, "the lowest form, in r²SCAN": {"form": "The guest lies off the sites, 1.62 Å from the nearest. Empty sites: Zr (1.6 Å from the guest), Zr (1.6 Å from the guest).", "guest's nearest atoms' distances, Å": {"N": [1.59, 1.59]}, "guest's Bader charge, e": 1.68, "guest's Bader volume, Å³": 2.2, "guest's moment, μB": 0.0, "relaxation volume, Å³": -5.2, "atoms around the guest (x y z from it, Å)": "N 0.00 1.13 -1.12; N 0.00 -1.12 1.13; Zr 2.27 1.12 -1.11; Zr 2.27 -1.11 1.12; Zr -2.27 1.11 -1.11; Zr -2.27 -1.11 1.11; N 2.38 -1.15 -1.15; N -2.38 -1.15 -1.15; N 2.38 1.16 1.16; N -2.38 1.15 1.15"}, "the highest saddle, in r²SCAN": {"on a hop in which": "an atom of Zr moves 2.95 Å", "that atom's nearest atoms' distances, Å": {"N": [1.97, 2.08, 2.16, 2.27], "Be": [2.52]}, "guest's nearest atoms' distances, Å": {"N": [1.65, 1.71, 1.76]}, "guest's Bader charge, e": 1.69, "guest's Bader volume, Å³": 1.9, "guest's moment, μB": 0.0, "relaxation volume, Å³": 0.5, "atoms around the guest (x y z from it, Å)": "N 0.43 0.42 1.54; N 0.35 -1.53 -0.69; N -1.61 0.39 -0.61; Zr -0.69 -0.41 -2.38; Zr 0.46 -1.90 1.65; Zr -1.90 0.45 1.68; Zr -1.96 -2.01 -0.52; N 0.48 2.81 -0.70; N 2.84 0.46 -0.71; N -1.85 -1.86 1.68; Zr 0.47 2.73 1.56; Zr 2.75 0.45 1.56; Zr 2.69 -1.78 -0.75; Zr -1.77 2.71 -0.74; N 0.70 0.68 -3.24"}, "path": {"about": "Energies here are r²SCAN's with the quicker settings, over form A, which is the lowest with the final ones. These hops can be repeated without end, and each round advances the guest by 1.62 Å along [1 -1 0] on average.", "forms": {"A": {"energy, eV": 0.0, "form": "The guest lies off the sites, 1.62 Å from the nearest. Empty sites: Zr (1.6 Å from the guest), Zr (1.6 Å from the guest)."}, "B": {"energy, eV": 0.67, "form": "The guest lies off the sites, 0.81 Å from the nearest. Empty sites: Zr (0.8 Å from the guest), Zr (3.3 Å from the guest)."}}, "hops": [{"from": "A", "to": "B", "in which": "the guest moves 1.77 Å", "top, eV": 0.8}, {"from": "B", "to": "B", "in which": "an atom of Zr moves 2.95 Å", "top, eV": 3.3}, {"from": "B", "to": "A", "in which": "the guest moves 1.77 Å", "top, eV": 0.8}]}, "run_times": ["r²SCAN relaxation of the perfect supercell, in our DFT code (128 atoms): 57 s on 16 vCPUs (AMD EPYC).", "r²SCAN single points at the full cutoff, on the fine mesh with a search for lower electronic states, and on the coarse mesh, in our DFT code, 2 runs (127 to 128 atoms): 792 to 1,172 s each on 16 vCPUs (AMD EPYC, Intel Xeon).", "single points in PBEsol, RPBE, optB86b-vdW, in our DFT code, 2 runs (127 to 128 atoms): 121 to 134 s each on 8 vCPUs (AMD EPYC).", "relaxations of a reference crystal or molecule in each functional, in our DFT code, 8 runs (2 atoms): 6 to 15 s each on 8 vCPUs (AMD EPYC).", "a search for forms and paths with the learned potential PET-OMat-S 1.0, which only proposes structures (127 atoms): 1,110 s on 8 vCPUs (Intel Xeon).", "a stretch of the search for the lowest path, which is many r²SCAN relaxations and elastic bands, in our DFT code (127 atoms): 122 s on one H100.", "r²SCAN single points at the full cutoff, on the fine mesh with a search for lower electronic states, and on the coarse mesh, in our DFT code, 6 runs (127 to 128 atoms): 33 to 36 s each on one H100.", "single points in PBEsol, RPBE, optB86b-vdW, in our DFT code, 2 runs (127 to 128 atoms): 10 to 29 s each on one H100.", "a search for single sites' forms with the learned potential PET-OMat-S 1.0, which only proposes structures, 2 runs (127 to 128 atoms): 119 to 369 s each on 4 vCPUs (AMD EPYC).", "r²SCAN relaxations of one site, in our DFT code, 2 runs (127 to 128 atoms): 60 to 113 s each on 8 vCPUs (AMD EPYC, Intel Xeon 6975P-C)."]}